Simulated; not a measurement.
{"formula": "Cu3TaS4", "space_group": "P-43m", "property": "point defect", "of": {"defect": "interstitial S"}, "method": {"name": "r²SCAN supercell at one k-point, searched from several starting structures in PBEsol, corrected for its size, and set against HSE06's band edges", "program": "VASP 6.6.1, with our DFT code for the band edges and the permittivity, and pydefect 0.10.1 for the correction"}, "notes": ["The remaining notes are on the crystal's structure and ground state.", "r²SCAN puts Cu's and Ag's filled d levels too high, so such a compound's gap is typically 0.6 to 1.1 eV too narrow, and can close."], "caution": "Some of these results are doubtful; see the notes after them.", "structure": {"cell": {"a": 5.493}, "sites": [["Cu", "3c", 0, 0.5, 0.5], ["Ta", "1b", 0.5, 0.5, 0.5], ["S", "4e", 0.2576, 0.2576, 0.2576]], "relaxed_in": "r²SCAN", "starting_structure": "a calculated one from the Materials Project"}, "values": {"host_band_gap_eV": 2.92, "stable_charges": [1, 0, -2], "transition_levels": [{"charges": "+1/0", "above_valence_band_eV": 0.62, "below_conduction_band_eV": 2.3}, {"charges": "0/-2", "above_valence_band_eV": 2.81, "below_conduction_band_eV": 0.1}], "formation_energy_with_fermi_level_at_valence_band_top_eV": {"+2": 1.43, "+1": 0.71, "0": 1.33, "-1": 4.38, "-2": 6.96}, "formation_energy_with_fermi_level_in_mid_gap_eV": 1.33, "growth_for_these_energies": {"favours_the_defect": "most", "chemical_potentials_from_elements_at_0_K_eV": {"S": 0.0}, "in_equilibrium_with": ["elemental S"]}, "opposite_growth": {"chemical_potentials_from_elements_at_0_K_eV": {"S": -0.97}, "in_equilibrium_with": ["elemental Cu", "solid Cu₂Ta₃S₆ from the Materials Project"], "adds_to_formation_energy_eV": 0.97}, "unpaired_electrons": {"+1": 1, "0": 0, "-2": 0}, "capture_of_a_carrier": {"charge_before": 1, "captures": "electron", "zero_phonon_line_eV": 2.3, "relaxation_energy_eV": 0.16, "mean_phonon_energy_meV": 22, "huang_rhys_factor": 7.3, "classical_barrier_to_nonradiative_capture_eV": 7.02, "emission_peak_if_radiative_eV": 2.14, "emission_width_at_300_K_eV": 0.22}}, "ground_state": {"method": "r²SCAN", "program": "our DFT code", "energy_above_hull_meV_per_atom": 0, "magnetic_order": "none"}, "notes_on_the_results": {"notes": ["Charges from +2 to −2 were calculated, in a supercell of 48 atoms whose images lie 9.5 Å apart. There, at one mean-value k-point, away from Γ, VASP relaxed 18 defect structures with PBEsol, and then, with r²SCAN, the best at each charge that the defect held. A relaxation stops, often at its first step in the second functional, once it is predicted to gain under 4 meV more in the first or 8 meV in the second, and that gain is counted. One that runs out of steps may have up to 50 meV left. The size correction (after Kumagai and Oba) uses a static permittivity of 6.1.", "Aligned by the mean electrostatic potential, HSE06's valence-band top lies 0.64 eV below r²SCAN's, and its conduction-band bottom 0.18 eV above r²SCAN's, whose gap is 2.10 eV with the supercell's settings. These values leave out spin–orbit coupling, which narrows the ground state's gap by 0.05 eV. Unless it is said below, a deep level stays put while those edges move, so its depth changes by that edge's shift.", "The level (0/−2) takes more than one electron at once (negative U), and there the charge −1 lies 0.23 eV higher.", "At a charge of −2, it has 3 Cu at 2.29 to 2.38 Å and 1 Ta at 2.47 Å. At a charge of 0, it has 1 S at 2.10 Å, 1 Cu at 2.25 Å and 1 Ta at 2.50 Å, and one S atom has moved 1.1 Å away from it. At a charge of +1, with one unpaired electron and 49% of the atoms' spin on two S and one Cu, it has 1 S at 2.08 Å, 1 Cu at 2.26 Å and 1 Ta at 2.51 Å, and one S atom has moved 1.1 Å away from it.", "At a charge of +1 the defect can capture an electron from the conduction-band bottom, which frees 2.30 eV. The atoms then move, by 4.4 amu^½ Å in mass-weighted distance, and give 0.16 eV to phonons, so the emission peaks at 2.14 eV. By the forces that set off that motion, the phonons' mean energy is 22 meV, and so the Huang–Rhys factor is 7.3. That makes the band 0.14 eV wide at half its height in the cold, and 0.22 eV at 300 K. The two states' parabolas cross 7.0 eV up, which is the classical barrier to capture without light. Any error in HSE06's gap passes into these energies. Stiff modes rule the phonons' mean energy, so the Huang–Rhys factor is a lower bound. In our tests in GaN, this method's emission peaks were 0.15 to 0.9 eV too low.", "That near the conduction-band bottom, and at so high a charge, (0/−2) may not lie in the gap at all, given the error of the correction for the cell's size.", "These further numbers aren't settled. At a charge of −1 the search for a trapped hole found one that is bound by 2.30 eV, but only 21% of it lies on its leading atom. The distortion that traps the hole costs 0.07 eV, so that its light would peak at 0.56 eV.", "At a charge of +2, where it isn't stable, the last carriers may be the band's own, which only so small a cell holds near the defect. The level (+1/0) lies inside r²SCAN's own valence band, and would leave the gap if it moved with that edge to HSE06's. The level (0/−2) lies inside r²SCAN's own conduction band, and would leave the gap if it moved with that edge to HSE06's. Each charge's spin was chosen at a k-point that splits degenerate levels, and in PBEsol unless another came close there, so a higher one may be the true one. Only its likeliest places were calculated, so a lower one may have been missed. Only the nearest neighbours are listed, so longer bonds may be left out. HSE06 often makes so wide a gap too narrow, by a few tenths of an eV or, in the widest, by over 2 eV, so levels may lie further from one edge or both than is given, and one just inside the true gap may be missed. The edges' error also passes into the formation energies of charged states, and of those with a shallow or localised carrier."], "on_the_method": {"known_error": "This sort of defect wasn't checked systematically, but donors' levels deeper than 0.1 eV were 0.4 eV from measured ones on average, and anion vacancies' 0.6 eV; formation energies were 0.5 eV off for Schottky and Frenkel pairs, nearly all in halides, and a like calculation of neutral oxygen vacancies was 0.8 eV off."}}, "run_times": {"this_property": ["Our DFT code, r²SCAN single point (8 atoms, 54 k-points): 5 s on 4 vCPUs (AMD EPYC 9R45).", "Our DFT code, HSE06 single point with band energies (8 atoms, 54 k-points, bands at 4 k-points): 18 s on 16 vCPUs (AMD EPYC).", "Our DFT code, r²SCAN single point with band energies (8 atoms, 108 k-points, bands at 4 k-points): 3 s on 4 vCPUs (AMD EPYC).", "Our DFT code, r²SCAN DFPT Γ-point phonons, permittivity and Born charges with their ground state (8 atoms, 5×5×5 k-mesh, further k-points of its own for the field's response): 19 s on 16 vCPUs (AMD EPYC).", "pydefect, finite-size charge corrections, 24 runs: 2 to 3 s each on 4 vCPUs, summing to 51 s.", "Its runs, timed or not, include those on the perfect crystal, and any on an element, but not those behind its hull of competing phases."]}}